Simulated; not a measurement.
{"material": "amorphous La₅₀Sr₅₀ oxide", "nominal_atomic_percent": {"La": 22.22, "O": 55.56, "Sr": 22.22}, "how_its_cells_were_made": "The learned potential PET-MAD-S 1.6 cooled 6 melts of about 99 atoms (starting temperature 3900 to 4300 K) at 85 to 280 K/ps, with its pressure corrected to DFT's, to 45% of their starting temperature, and then to 300 K in a few ps. VASP, in r²SCAN+rVV10 without spin, then relaxed each glass's atoms and volume at 0 K. Springs kept the hot anions from pairing. So fast a quench leaves more disorder than a real glass has, and the composition may really crystallise or unmix.", "cell": "Number 1 of 6. One cell's values scatter about the glass's.", "atoms_in_the_cell": {"La": 22, "O": 55, "Sr": 22}, "structure": {"method": "A learned potential's quench, last relaxed in r²SCAN+rVV10 by our DFT code.", "cubic_cell_side_angstrom": 12.373, "positions_angstrom": {"La": [[8.57, 7.14, 4.25], [2.47, 9.69, 5.69], [8.83, 9.99, 6.65], [6.76, 5.32, 10.28], [2.23, 4.17, 9.79], [12.09, 3.71, 6.99], [7.25, 2.2, 12.27], [8.3, 0.53, 3.59], [10.46, 0.36, 0.67], [9.13, 6.3, 7.67], [0.73, 2.08, 11.94], [4.94, 1.87, 3.0], [4.17, 10.78, 8.85], [8.14, 2.8, 6.2], [10.53, 10.29, 10.09], [5.84, 12.03, 6.22], [12.24, 6.94, 3.86], [3.96, 6.93, 3.07], [4.39, 4.39, 0.41], [0.73, 10.22, 12.34], [9.89, 3.12, 9.92], [10.56, 9.58, 2.53]], "O": [[1.55, 6.21, 10.46], [1.1, 7.7, 5.7], [8.35, 8.98, 2.33], [12.24, 8.73, 10.47], [10.82, 11.04, 7.84], [0.34, 1.45, 6.99], [1.78, 6.06, 2.99], [6.94, 10.67, 7.9], [12.1, 2.27, 1.79], [4.53, 10.07, 6.57], [9.65, 2.21, 11.99], [5.79, 12.02, 3.82], [2.04, 3.88, 7.47], [4.98, 1.97, 0.71], [8.26, 5.18, 5.66], [3.87, 0.38, 7.54], [8.4, 10.78, 10.62], [3.73, 6.7, 0.72], [0.22, 8.54, 1.81], [7.44, 2.76, 10.07], [2.4, 1.61, 10.44], [7.0, 6.62, 8.39], [9.99, 2.57, 7.62], [6.88, 2.5, 4.14], [3.78, 9.11, 3.69], [10.18, 6.17, 2.78], [10.56, 11.86, 2.99], [6.55, 1.62, 7.34], [12.21, 3.6, 10.19], [1.75, 10.08, 7.96], [10.55, 10.41, 0.38], [4.57, 4.29, 10.35], [8.17, 0.36, 1.23], [11.98, 12.2, 11.02], [8.36, 12.09, 5.74], [9.23, 5.32, 9.83], [5.2, 10.4, 1.06], [0.06, 4.46, 4.72], [10.42, 8.49, 5.08], [2.01, 3.97, 0.27], [6.87, 4.48, 0.23], [11.51, 6.01, 7.76], [6.47, 6.75, 3.06], [4.38, 6.31, 5.41], [5.44, 0.01, 10.21], [1.64, 12.03, 1.11], [6.86, 7.48, 11.56], [9.76, 2.09, 4.6], [7.35, 8.64, 5.51], [1.82, 11.56, 4.71], [2.74, 10.16, 11.11], [4.3, 4.19, 2.82], [2.77, 1.67, 3.61], [9.53, 8.48, 8.46], [4.7, 8.6, 9.34]], "Sr": [[0.94, 12.33, 8.85], [5.48, 7.85, 6.93], [0.56, 0.42, 3.14], [1.75, 3.67, 2.76], [7.24, 8.81, 9.59], [3.49, 11.21, 2.7], [1.4, 6.46, 0.54], [7.87, 6.58, 1.08], [11.56, 6.32, 10.12], [2.16, 8.33, 9.58], [3.84, 12.37, 11.98], [6.19, 9.53, 3.44], [4.84, 2.06, 9.07], [6.02, 4.85, 4.48], [7.57, 10.49, 0.45], [7.59, 0.2, 9.23], [10.64, 3.73, 3.16], [2.23, 5.59, 5.84], [4.66, 8.57, 11.92], [10.76, 0.48, 6.24], [2.42, 1.33, 5.98], [11.89, 8.63, 7.26]]}}, "density": {"method": "The volume that VASP's r²SCAN+rVV10 gave after the learned potential's quench.", "known_error": "It was 4% from the measured density (root mean square) in 45 oxide glasses and dense films.", "g_per_cm3": 5.14}, "thermal_conductivity": {"method": "Calculated by the harmonic theory of Allen and Feldman, in r²SCAN+rVV10 without spin, by our plane-wave PAW DFT code. That relaxed the cell's atoms again at its volume, to 0.003 eV/Å, and found its force constants by perturbation theory, at 500 eV and Γ. They were interpolated to 4×4×4 wavevectors, with the long-ranged forces of the Born charges. A mode's diffusivity sums its couplings to the others by the heat flux, and we gave that sum's delta function a Gaussian's standard deviation of 0.73 meV, which is four spacings of the lower half of the modes. The modes have Bose–Einstein statistics, and the structure is frozen at every temperature. Anharmonicity, the long free paths of sound waves, any electrons' heat and a film's interfaces are left out.", "known_error": "It usually reads low, and it failed its check on films. For about 55 bulk oxide glasses at room temperature, it gave a median 0.8 of the measured value, and 0.65 to 1.1 for eight in ten. About a quarter of those were measured as diffusivities, which we multiplied by our own heat capacities. For 19 oxide and nitride films the median was 0.8 too, but that range was 0.5 to 1.6, and it predicted the changes between one laboratory's films no better than assuming none. In–Zn and In–Ga–Zn oxides read 0.45 to 0.75, and no oxide of Hf or Zr could be checked. Other temperatures are nearly unchecked, and the cold values can be much lower still, as Si₃N₄'s was at 100 K.", "cautions": ["Some of these results are doubtful; see the notes after them."], "at_300_k_w_per_m_k": 0.666, "along_x_y_and_z_at_300_k_w_per_m_k": [0.697, 0.634, 0.668], "by_temperature_w_per_m_k": {"100 K": 0.433, "150 K": 0.541, "200 K": 0.604, "250 K": 0.642, "300 K": 0.666, "400 K": 0.693, "500 K": 0.707, "600 K": 0.714}, "notes_on_the_results": {"cautions": ["In this cell, the Bragg reflections are near or over our limit for a glass, so there may be some crystalline order."]}}, "dielectric_response": {"method": "Perturbation theory in r²SCAN+rVV10 by our DFT code, on a shifted 2×2×2 mesh, with the ions' part from the harmonic modes at Γ. One soft mode can dominate that part in a cell.", "known_error": "These weren't themselves checked against measurements. In 356 oxide cells both constants were a median 2% above those of a method in VASP, whose static constant erred by about 25% against measured oxides. That one was 1.6 to 1.8 times too high for five of nine films with much La or Zr, and only 0.4 to 0.6 of the four highest measured constants, those of Nb₂O₅, SrTa₂O₆, LaLuO₃ and a bismuth borate.", "electronic_dielectric_constant": 3.73, "static_dielectric_constant": 19.8, "mean_born_charges_e": {"La": 3.82, "O": -2.48, "Sr": 2.39}}, "notes_on_the_results": {"remarks": ["4 of the 6 melts showed Bragg peaks at first, and ended amorphous only when cooled again, faster."]}, "run_times": ["r²SCAN+rVV10 relaxation, perturbation theory with a field and Allen–Feldman sums in our DFT code (99 atoms): 984 s on 16 vCPUs (AMD EPYC)."]}